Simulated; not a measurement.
{"formula": "C10H8N4I4", "space_group": "P-1", "property": "effective masses", "method": {"name": "r²SCAN+rVV10 without spin–orbit coupling or phonons, as the bare bands' conductivity masses, averaged over each edge's carriers at 300 K", "program": "The DFT code and BoltzTraP2 26.3.1"}, "notes": ["A carrier's mass is the harmonic mean over directions.", "The distance to the next band is the least at one k-point, among the states within 0.1 eV of the edge.", "Spin–orbit coupling on its heavy atoms can change the masses markedly.", "Values are capped at 50 mₑ. A heavier mass is only rough, and the interpolation's noise can make it far too light.", "Coordinates of k are in the reciprocal axes of the conventional cell.", "The remaining notes are on the crystal's structure and ground state.", "With spin–orbit coupling a gap in r²SCAN+rVV10 is usually too narrow, so it needn't be nearer the real one than the gap without."], "caution": "The crystal's structure or ground state is in some doubt; see the notes after the results.", "structure": {"cell": {"a": 6.541, "b": 7.204, "c": 8.904, "alpha": 68.2, "beta": 84.04, "gamma": 81.78}, "sites": [["C", "2i", 0.0528, 0.3072, 0.2327], ["C", "2i", 0.0854, 0.6994, 0.5144], ["C", "2i", 0.0932, 0.192, 0.5584], ["C", "2i", 0.2354, 0.1978, 0.2957], ["C", "2i", 0.2556, 0.1398, 0.4622], ["H", "2i", 0.0272, 0.3554, 0.105], ["H", "2i", 0.1071, 0.148, 0.6875], ["H", "2i", 0.2172, 0.6556, 0.4453], ["H", "2i", 0.3593, 0.1593, 0.2182], ["N", "2i", 0.1025, 0.6431, 0.6737], ["N", "2i", 0.4341, 0.0327, 0.5433], ["I", "2i", 0.2472, 0.8284, 0.0569], ["I", "2i", 0.4012, 0.429, 0.7964]], "relaxed_in": "r²SCAN+rVV10", "starting_structure": "a measured one from the Crystallography Open Database"}, "values": {"electron_mass_mₑ": 3.6, "electron_masses_by_direction_mₑ": {"at 2° from a": 1.2, "at 7° from b": 35, "at 4° from the normal to the ab plane": "over 50"}, "electron_density_of_states_mass_mₑ": 7.3, "effective_density_of_conduction_states_at_300_K_per_cm3": 5e+20, "conduction_bottom_at": "zone-boundary point k = (0, 0, 0.5)", "distance_to_the_next_conduction_band_eV": 0.96, "hole_mass_mₑ": 4.3, "hole_masses_by_direction_mₑ": {"at 11° from [1−10]": 2.1, "at 19° from [101]": 6.2, "at 17° from [11−1]": 18}, "hole_density_of_states_mass_mₑ": 6.7, "effective_density_of_valence_states_at_300_K_per_cm3": 4.4e+20, "valence_top_at": "zone-boundary point k = (0, 0, 0.5)", "distance_to_the_next_valence_band_eV": 0.07}, "ground_state": {"method": "r²SCAN+rVV10", "program": "dft", "energy_above_hull_meV_per_atom": 314, "magnetic_order": "none"}, "notes_on_the_results": {"notes": ["Electrons, whose edge lies at the zone-boundary point k = (0, 0, 0.5): 1.25 mₑ at 2° from a, 35.2 at 7° from b and 280 at 4° from the normal to the ab plane, with a harmonic mean of 3.60. Their density-of-states mass, with all bands and valleys, is 7.34 mₑ. At the edge's own wavevector, the next band lies 1.06 eV higher. Among the states within 0.1 eV of the edge, that vertical distance falls to about 0.96 eV.", "The remaining notes are on the crystal's structure and ground state.", "Its volume ends 6% smaller than in the measured structure from which it began. The calculation leaves out thermal and zero-point expansion.", "In our tests on crystals of molecules, so narrow a gap in r²SCAN+rVV10 was typically 25 to 40% narrower than HSE06's, which may itself be too narrow."], "on_the_method": {"known_error": "We have no test on crystals of molecules or on bands as narrow as its electrons' and holes', whose masses depend strongly on the functional, and whose real carriers often hop as small polarons."}}, "run_times": {"this_property": ["r²SCAN+rVV10 single point with band energies, 6 runs (26 atoms, 32 k-points): from 12 s (bands at 1 k-point) to 44 s (bands at 320 k-points) on 16 vCPUs (Intel Xeon), summing to 2.6 min.", "BoltzTraP2, band interpolation and Boltzmann transport (26 atoms, 5 bands, 598 irreducible k-points): 7 s on 4 vCPUs (AMD EPYC).", "Together these used 42 vCPU-minutes."]}}